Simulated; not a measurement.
{"formula": "Cs", "space_group": "I4/mmm", "property": "Bader charges", "method": {"name": "r²SCAN, with Bader's analysis of the density", "program": "our DFT code", "known_error": "In our tests on over 100 crystals, our DFT code's and VASP's mean charges of an element differed by 0.01 e in the median, and by about 0.3 e at most, in perchlorates, where our DFT code's match a calculation with all the electrons."}, "notes": ["A Bader charge is not an oxidation state: in a salt it's usually smaller, and in an alloy it also counts how the atoms share the space.", "Our own script averages the atoms' charges, and gives any maximum of the density on a bond between two like atoms of a non-metal or metalloid to those atoms.", "Electrons between the atoms, as in an electride, count as an atom's unless the density has a maximum there."], "caution": "The crystal's structure or ground state is in some doubt; see the notes after the results.", "structure": {"cell": {"a": 5.74, "c": 7.546}, "sites": [["Cs", "2a", 0, 0, 0]], "relaxed_in": "r²SCAN", "starting_structure": "a calculated one from the Materials Project"}, "values": {"mean_charges_e": {"Cs": 0.02}, "mean_basin_volumes_Å3": {"Cs": 122.7}, "electrons_outside_the_atoms_per_formula_unit": 0.02}, "ground_state": {"method": "r²SCAN", "program": "our DFT code", "energy_above_hull_meV_per_atom": 0, "magnetic_order": "none"}, "notes_on_the_results": {"notes": ["The density has maxima away from the nuclei, whose 0.02 electrons per formula unit belong to no atom.", "The remaining notes are on the crystal's structure and ground state.", "The crystal's relaxation moved far from the starting structure.", "The crystal's relaxation began in space group Cmce with 8 atoms in the primitive cell, and ended within 0.03 Å of the higher symmetry of space group I4/mmm."]}, "run_times": {"this_property": ["Our DFT code, r²SCAN single point with Bader charges (8 atoms, 5×5×5 k-mesh): 10 s on 16 vCPUs (AMD EPYC)."]}}